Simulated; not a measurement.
{"material": "PdTe on SiGe(001)", "family": "metallic compounds on silicon and germanium", "design": {"semiconductor": "SiGe", "face": "(001)", "contact": "PdTe"}, "name": "PdTe on SiGe(001)", "semiconductor": "SiGe", "semiconductor_face": "(001)", "contact": "PdTe", "contact_structure": "relaxed from COD 1538227", "contact_space_group": "P6_3/mmc", "spin": "none, so any magnetic order is left out", "terminating_element": null, "segregated_element": null, "method": "Periodic cells of alternating semiconductor and contact, each with two interfaces and its own orientation of the contact, which takes the strain. The learned potential PET-MAD chose each cell's endings and arrangement. Our DFT code then relaxed all but the semiconductor's middle in r²SCAN (PAW, 480 eV). A barrier joins r²SCAN's Fermi level to the bulk's HSE06 band edges through the electrostatic potential in that middle, with spin–orbit coupling in the valence edge. It and the interface energy are means of the cell's two interfaces. The interface energy is against the bulk semiconductor and the strained contact, whose strain energy is the learned potential's, at the chemical potentials given, which are in the middle of any range that is left free, and against the pure element for any added atoms. That with no reservoir has each cell at the potentials that favour it least, of those that the two crystals allow. A relaxation has settled once its forces are under 0.12 eV/Å and the next step promises under 0.03 eV, or once they are under 0.35 eV/Å and two steps have gained under 0.03 eV.", "check_against_measurements": {"summary": "This method failed its comparison with measurements on such contacts. Against published barriers of 12 compound contacts on Si and Ge, half of them sputtered nitrides and most with one reading, it was 0.30 eV off (root mean square). The difference between two contacts was 0.36 eV off, which is worse than the 0.26 eV of predicting none, and had the right sign in only 7 of 18 pairs that differ by 0.2 eV or more. Three of the nitrides, including the worst miss, had an amorphous layer at the interface, which the calculation lacks, but it fails without them too. SiGe and interface energies are unchecked. So these values are this method's, and aren't known to be a real contact's.", "properties": {}}, "notes": ["every interface is clean and at 0 K; the search lets the outer 3 to 4 Å of each crystal mix, which for a reactive metal can take up most or all of the contact, as that may be only 11 Å thick", "the search is short and can miss the lowest arrangement, and the barriers have no image lowering or band bending", "the k-mesh is shifted to leave out the zone's centre, so states at a band's very edge aren't sampled; a negative barrier means that the Fermi level lies in the band, and its size is rough", "VASP supplied the band edges' small steps from the k-mesh to the true extrema, and the spin–orbit shift", "SiGe is an ordered crystal, which stands for the alloy with equal parts"], "caution": "Some of these results are doubtful; see the notes after them.", "electron_barrier_eV": 0.78, "hole_barrier_eV": 0.25, "hse06_band_gap_eV": 1.03, "interface_energy_J_per_m2": 0.53, "interface_energy_with_no_reservoir_J_per_m2": 0.74, "values_are": "means over the cells", "cells_without_a_result": 0, "barrier_standard_error_eV": 0.08, "barrier_standard_error_is": "from the 0.14 eV by which such a contact's cells usually scatter", "chemical_potentials_against_the_elements_eV": {"Si": 0.01, "Ge": 0.01, "Pd": -0.36, "Te": -0.36}, "cells": [{"contact_face": "(10-10)", "contact_strains_percent": [2.5, -6.3], "area_angstrom2": 92.2, "formula": "Ge52Pd34Si54Te26", "electron_barrier_eV": 0.76, "hole_barrier_eV": 0.27, "interface_energy_J_per_m2": 0.42, "k_mesh": [4, 2, 1], "largest_force_eV_per_angstrom": 0.056, "relaxation_settled": true, "thickest_mixed_layer_angstrom": 0.0, "contact_atoms": 60, "contact_atoms_over_3.6_angstrom_from_the_semiconductors": 40, "structure_from_the_learned_potential": {"lattice_angstrom": [[7.841, 0.0, 0.0], [0.0, 11.762, 0.0], [-1.974, 4.057, 37.92]], "species": ["Te", "Te", "Te", "Te", "Pd", "Pd", "Pd", "Pd", "Pd", "Te", "Pd", "Pd", "Pd", "Te", "Pd", "Pd", "Si", "Si", "Si", "Si", "Si", "Si", "Ge", "Ge", "Ge", "Ge", "Ge", "Ge", "Si", "Si", "Si", "Si", "Si", "Si", "Ge", "Ge", "Ge", "Ge", "Ge", "Ge", "Si", "Si", "Si", "Si", "Si", "Si", "Ge", "Ge", "Ge", "Ge", "Ge", "Ge", "Si", "Si", "Si", "Si", "Si", "Si", "Ge", "Ge", "Ge", "Ge", "Ge", "Ge", "Si", "Si", "Si", "Si", "Si", "Si", "Ge", "Ge", "Ge", "Ge", "Ge", "Ge", "Si", "Si", "Si", "Si", "Si", "Si", "Ge", "Ge", "Ge", "Ge", "Ge", "Ge", "Si", "Si", "Si", "Si", "Si", "Si", "Ge", "Ge", "Ge", "Ge", "Ge", "Ge", "Si", "Si", "Si", "Si", "Si", "Si", "Ge", "Ge", "Ge", "Ge", "Ge", "Ge", "Si", "Si", "Si", "Si", "Si", "Si", "Ge", "Ge", "Ge", "Ge", "Pd", "Pd", "Pd", "Pd", "Pd", "Pd", "Pd", "Pd", "Te", "Te", "Te", "Te", "Te", "Te", "Te", "Te", "Pd", "Pd", "Pd", "Pd", "Pd", "Pd", "Pd", "Pd", "Te", "Te", "Te", "Te", "Te", "Te", "Te", "Te", "Pd", "Pd", "Pd", "Pd", "Pd", "Pd", "Pd", "Pd", "Te", "Te", "Te", "Te"], "cartesian_positions_angstrom": [[5.884, 4.514, -15.526], [5.883, 10.783, -15.201], [1.963, 5.2, -15.009], [1.963, 10.215, -14.821], [0.104, 3.322, -14.329], [3.821, 3.323, -14.331], [3.794, 0.405, -14.193], [0.127, 0.408, -14.195], [1.956, 7.943, -13.384], [5.879, 7.406, -13.326], [5.881, 1.92, -13.196], [4.374, 9.704, -13.06], [7.388, 9.707, -13.06], [1.961, 1.923, -13.03], [3.428, 5.58, -12.766], [0.511, 5.571, -12.762], [4.676, 3.741, -11.95], [7.093, 3.74, -11.948], [4.662, 0.125, -11.88], [7.101, 0.125, -11.882], [0.234, 7.797, -11.787], [3.677, 7.801, -11.788], [3.971, 9.898, -10.487], [7.789, 9.894, -10.488], [4.001, 1.981, -10.404], [7.762, 1.979, -10.402], [3.908, 5.841, -10.353], [0.008, 5.84, -10.352], [1.959, 9.888, -9.16], [1.961, 1.989, -9.108], [5.881, 9.762, -9.049], [5.879, 5.873, -9.028], [1.958, 5.844, -8.989], [5.881, 1.948, -8.933], [1.962, 7.895, -7.702], [1.962, 0.035, -7.68], [1.961, 3.891, -7.614], [5.882, 7.83, -7.624], [5.882, 11.716, -7.613], [5.881, 3.928, -7.596], [3.91, -0.005, -6.251], [3.918, 3.92, -6.228], [3.903, 7.85, -6.258], [0.012, -0.005, -6.251], [0.002, 3.92, -6.228], [0.018, 7.85, -6.258], [3.921, 1.96, -4.852], [3.921, 5.881, -4.852], [3.921, 9.802, -4.852], [0.0, 1.96, -4.852], [0.0, 5.881, -4.852], [0.0, 9.802, -4.852], [5.881, 9.802, -3.465], [5.881, 1.96, -3.465], [5.881, 5.881, -3.465], [1.96, 9.802, -3.465], [1.96, 1.96, -3.465], [1.96, 5.881, -3.465], [5.881, 0.0, -2.079], [5.881, 3.921, -2.079], [5.881, 7.841, -2.079], [1.96, 0.0, -2.079], [1.96, 3.921, -2.079], [1.96, 7.841, -2.079], [0.0, 7.841, -0.693], [0.0, 0.0, -0.693], [0.0, 3.921, -0.693], [3.921, 7.841, -0.693], [3.921, 0.0, -0.693], [3.921, 3.921, -0.693], [0.0, 9.802, 0.693], [0.0, 1.96, 0.693], [0.0, 5.881, 0.693], [3.921, 9.802, 0.693], [3.921, 1.96, 0.693], [3.921, 5.881, 0.693], [1.96, 5.881, 2.079], [1.96, 9.802, 2.079], [1.96, 1.96, 2.079], [5.881, 5.881, 2.079], [5.881, 9.802, 2.079], [5.881, 1.96, 2.079], [1.96, 7.841, 3.465], [1.96, 0.0, 3.465], [1.96, 3.921, 3.465], [5.881, 7.841, 3.465], [5.881, 0.0, 3.465], [5.881, 3.921, 3.465], [3.921, 3.921, 4.852], [3.921, 7.841, 4.852], [3.921, 0.0, 4.852], [7.841, 3.921, 4.852], [7.841, 7.841, 4.852], [7.841, 0.0, 4.852], [3.919, 5.878, 6.192], [3.922, 9.797, 6.27], [3.923, 1.963, 6.272], [7.84, 5.879, 6.192], [7.842, 9.797, 6.271], [7.844, 1.963, 6.272], [1.958, 5.876, 7.549], [5.879, 5.876, 7.549], [1.963, 1.952, 7.689], [5.882, 1.952, 7.689], [5.881, 9.806, 7.687], [1.962, 9.806, 7.687], [1.963, 3.96, 9.028], [5.884, 3.96, 9.028], [1.967, 7.793, 9.021], [5.887, 7.793, 9.021], [1.962, 11.758, 9.115], [5.88, 11.758, 9.115], [3.922, 4.693, 10.281], [3.926, 7.067, 10.273], [0.002, 4.692, 10.284], [0.005, 7.066, 10.272], [7.84, 11.757, 10.521], [3.92, 11.76, 10.527], [5.868, 8.956, 11.686], [1.946, 2.829, 11.703], [1.947, 8.956, 11.686], [5.87, 2.829, 11.703], [7.83, 1.406, 12.403], [7.83, 10.366, 12.424], [3.91, 1.408, 12.411], [3.91, 10.369, 12.431], [3.908, 4.177, 12.593], [3.909, 7.603, 12.574], [7.829, 4.18, 12.598], [7.83, 7.597, 12.573], [5.863, 5.907, 13.666], [1.952, 5.907, 13.666], [5.873, 0.041, 13.92], [1.943, 0.041, 13.92], [3.906, 8.873, 15.075], [3.906, 2.973, 15.116], [7.827, 8.862, 15.075], [7.827, 2.988, 15.131], [5.863, 7.358, 16.223], [5.866, 1.501, 16.392], [1.948, 7.358, 16.223], [1.949, 1.501, 16.393], [5.86, 4.464, 16.309], [5.876, 10.322, 16.373], [1.949, 4.464, 16.311], [1.936, 10.323, 16.372], [7.827, 5.919, 17.488], [7.828, 0.034, 17.677], [3.906, 5.94, 17.558], [3.908, 0.006, 17.683], [5.885, 8.887, 18.841], [5.862, 2.874, 18.892], [1.931, 8.888, 18.839], [1.954, 2.873, 18.893], [3.908, 7.286, 20.022], [3.907, 1.516, 20.332], [7.83, 7.333, 19.946], [7.827, 1.528, 20.297], [3.908, 4.422, 20.013], [3.906, 10.315, 20.175], [7.828, 4.427, 19.884], [7.828, 10.32, 20.14], [5.953, 5.83, 21.255], [5.881, -0.003, 21.429], [1.864, 5.827, 21.255], [1.932, 0.002, 21.428]]}, "structure_relaxed_in_r2scan": {"lattice_angstrom": [[7.841, 0.0, 0.0], [0.0, 11.762, 0.0], [-1.973, 4.055, 37.876]], "species": ["Te", "Te", "Te", "Te", "Pd", "Pd", "Pd", "Pd", "Pd", "Te", "Pd", "Pd", "Pd", "Te", "Pd", "Pd", "Si", "Si", "Si", "Si", "Si", "Si", "Ge", "Ge", "Ge", "Ge", "Ge", "Ge", "Si", "Si", "Si", "Si", "Si", "Si", "Ge", "Ge", "Ge", "Ge", "Ge", "Ge", "Si", "Si", "Si", "Si", "Si", "Si", "Ge", "Ge", "Ge", "Ge", "Ge", "Ge", "Si", "Si", "Si", "Si", "Si", "Si", "Ge", "Ge", "Ge", "Ge", "Ge", "Ge", "Si", "Si", "Si", "Si", "Si", "Si", "Ge", "Ge", "Ge", "Ge", "Ge", "Ge", "Si", "Si", "Si", "Si", "Si", "Si", "Ge", "Ge", "Ge", "Ge", "Ge", "Ge", "Si", "Si", "Si", "Si", "Si", "Si", "Ge", "Ge", "Ge", "Ge", "Ge", "Ge", "Si", "Si", "Si", "Si", "Si", "Si", "Ge", "Ge", "Ge", "Ge", "Ge", "Ge", "Si", "Si", "Si", "Si", "Si", "Si", "Ge", "Ge", "Ge", "Ge", "Pd", "Pd", "Pd", "Pd", "Pd", "Pd", "Pd", "Pd", "Te", "Te", "Te", "Te", "Te", "Te", "Te", "Te", "Pd", "Pd", "Pd", "Pd", "Pd", "Pd", "Pd", "Pd", "Te", "Te", "Te", "Te", "Te", "Te", "Te", "Te", "Pd", "Pd", "Pd", "Pd", "Pd", "Pd", "Pd", "Pd", "Te", "Te", "Te", "Te"], "cartesian_positions_angstrom": [[5.882, 4.511, -15.495], [5.882, 10.785, -15.175], [1.961, 5.196, -15.042], [1.961, 10.185, -14.849], [0.115, 3.324, -14.334], [3.807, 3.324, -14.334], [3.787, 0.404, -14.193], [0.136, 0.404, -14.192], [1.96, 7.972, -13.324], [5.882, 7.446, -13.333], [5.882, 1.926, -13.183], [4.359, 9.706, -13.089], [7.403, 9.705, -13.089], [1.961, 1.919, -12.994], [3.413, 5.583, -12.799], [0.509, 5.583, -12.798], [4.67, 3.746, -11.921], [7.093, 3.746, -11.922], [4.662, 0.146, -11.854], [7.101, 0.146, -11.854], [0.228, 7.798, -11.746], [3.692, 7.799, -11.746], [3.971, 9.924, -10.481], [7.791, 9.924, -10.481], [3.988, 1.983, -10.388], [7.775, 1.983, -10.389], [3.917, 5.81, -10.367], [0.005, 5.81, -10.367], [1.96, 9.886, -9.139], [1.961, 1.988, -9.068], [5.881, 9.758, -9.034], [5.881, 5.864, -9.026], [1.961, 5.845, -8.999], [5.882, 1.94, -8.924], [1.96, 7.889, -7.707], [1.961, 0.031, -7.661], [1.961, 3.9, -7.607], [5.881, 7.821, -7.63], [5.881, 11.72, -7.61], [5.881, 3.919, -7.601], [3.914, -0.009, -6.244], [3.921, 3.923, -6.228], [3.905, 7.847, -6.26], [0.007, -0.009, -6.244], [0.0, 3.923, -6.228], [0.016, 7.847, -6.26], [3.921, 1.96, -4.852], [3.921, 5.881, -4.852], [3.921, 9.802, -4.852], [0.0, 1.96, -4.852], [0.0, 5.881, -4.852], [0.0, 9.802, -4.852], [5.881, 9.802, -3.465], [5.881, 1.96, -3.465], [5.881, 5.881, -3.465], [1.96, 9.802, -3.465], [1.96, 1.96, -3.465], [1.96, 5.881, -3.465], [5.881, 0.0, -2.079], [5.881, 3.921, -2.079], [5.881, 7.841, -2.079], [1.96, 0.0, -2.079], [1.96, 3.921, -2.079], [1.96, 7.841, -2.079], [0.0, 7.841, -0.693], [0.0, 0.0, -0.693], [0.0, 3.921, -0.693], [3.921, 7.841, -0.693], [3.921, 0.0, -0.693], [3.921, 3.921, -0.693], [0.0, 9.802, 0.693], [0.0, 1.96, 0.693], [0.0, 5.881, 0.693], [3.921, 9.802, 0.693], [3.921, 1.96, 0.693], [3.921, 5.881, 0.693], [1.96, 5.881, 2.079], [1.96, 9.802, 2.079], [1.96, 1.96, 2.079], [5.881, 5.881, 2.079], [5.881, 9.802, 2.079], [5.881, 1.96, 2.079], [1.96, 7.841, 3.465], [1.96, 0.0, 3.465], [1.96, 3.921, 3.465], [5.881, 7.841, 3.465], [5.881, 0.0, 3.465], [5.881, 3.921, 3.465], [3.921, 3.921, 4.852], [3.921, 7.841, 4.852], [3.921, 0.0, 4.852], [7.841, 3.921, 4.852], [7.841, 7.841, 4.852], [7.841, 0.0, 4.852], [3.921, 5.881, 6.18], [3.921, 9.8, 6.272], [3.92, 1.963, 6.273], [7.841, 5.881, 6.182], [7.841, 9.799, 6.271], [7.841, 1.963, 6.272], [1.962, 5.882, 7.522], [5.88, 5.881, 7.522], [1.959, 1.955, 7.687], [5.882, 1.955, 7.687], [5.882, 9.813, 7.685], [1.959, 9.813, 7.685], [1.961, 3.979, 9.022], [5.882, 3.979, 9.022], [1.962, 7.788, 9.015], [5.882, 7.788, 9.015], [1.961, 11.765, 9.126], [5.878, 11.765, 9.126], [3.921, 4.695, 10.309], [3.922, 7.072, 10.302], [0.0, 4.699, 10.308], [0.001, 7.069, 10.294], [7.84, 11.778, 10.55], [3.919, 11.78, 10.555], [5.872, 8.978, 11.661], [1.951, 2.815, 11.673], [1.948, 8.978, 11.66], [5.868, 2.815, 11.672], [7.83, 1.415, 12.477], [7.831, 10.376, 12.474], [3.91, 1.414, 12.481], [3.91, 10.378, 12.484], [3.912, 4.205, 12.625], [3.912, 7.598, 12.611], [7.833, 4.207, 12.632], [7.833, 7.588, 12.608], [5.864, 5.91, 13.671], [1.957, 5.91, 13.671], [5.866, 0.035, 14.0], [1.954, 0.036, 13.999], [3.908, 8.876, 15.068], [3.908, 2.942, 15.097], [7.829, 8.87, 15.068], [7.828, 2.967, 15.107], [5.863, 7.348, 16.195], [5.859, 1.506, 16.445], [1.954, 7.348, 16.194], [1.957, 1.506, 16.445], [5.856, 4.47, 16.222], [5.877, 10.301, 16.401], [1.959, 4.469, 16.222], [1.94, 10.301, 16.4], [7.829, 5.892, 17.462], [7.829, 0.013, 17.715], [3.908, 5.923, 17.541], [3.909, -0.011, 17.746], [5.881, 8.894, 18.849], [5.867, 2.841, 18.906], [1.936, 8.894, 18.848], [1.95, 2.841, 18.906], [3.908, 7.283, 19.989], [3.909, 1.512, 20.339], [7.83, 7.344, 19.913], [7.829, 1.551, 20.355], [3.909, 4.416, 19.946], [3.908, 10.286, 20.188], [7.83, 4.447, 19.815], [7.829, 10.314, 20.158], [5.955, 5.821, 21.246], [5.87, -0.006, 21.444], [1.863, 5.821, 21.246], [1.947, -0.006, 21.444]]}}, {"contact_face": "(10-10)", "contact_strains_percent": [-0.6, -3.4], "area_angstrom2": 92.2, "formula": "Ge51Pd34Si54Te24", "electron_barrier_eV": 0.8, "hole_barrier_eV": 0.23, "interface_energy_J_per_m2": 0.54, "rough_electron_barriers_at_the_semiconductors_upper_and_lower_faces_from_the_field_in_its_middle_eV": [0.72, 0.88], "k_mesh": [6, 2, 1], "largest_force_eV_per_angstrom": 0.112, "relaxation_settled": true, "thickest_mixed_layer_angstrom": 1.0, "contact_atoms": 58, "contact_atoms_over_3.6_angstrom_from_the_semiconductors": 31, "structure_from_the_learned_potential": {"lattice_angstrom": [[3.921, 3.921, 0.0], [-11.762, 11.762, 0.0], [-5.345, 2.107, 37.311]], "species": ["Te", "Te", "Te", "Te", "Te", "Te", "Te", "Te", "Pd", "Pd", "Pd", "Pd", "Pd", "Ge", "Pd", "Pd", "Pd", "Ge", "Ge", "Pd", "Si", "Si", "Si", "Si", "Si", "Si", "Ge", "Ge", "Ge", "Ge", "Ge", "Ge", "Si", "Si", "Si", "Si", "Si", "Si", "Ge", "Ge", "Ge", "Ge", "Ge", "Ge", "Si", "Si", "Si", "Si", "Si", "Si", "Ge", "Ge", "Ge", "Ge", "Ge", "Ge", "Si", "Si", "Si", "Si", "Si", "Si", "Ge", "Ge", "Ge", "Ge", "Ge", "Ge", "Si", "Si", "Si", "Si", "Si", "Si", "Ge", "Ge", "Ge", "Ge", "Ge", "Ge", "Si", "Si", "Si", "Si", "Si", "Si", "Ge", "Ge", "Ge", "Ge", "Ge", "Ge", "Si", "Si", "Si", "Si", "Si", "Si", "Ge", "Ge", "Ge", "Ge", "Ge", "Ge", "Si", "Si", "Si", "Si", "Si", "Si", "Ge", "Ge", "Ge", "Ge", "Ge", "Ge", "Si", "Si", "Si", "Si", "Si", "Si", "Pd", "Pd", "Pd", "Pd", "Pd", "Pd", "Pd", "Pd", "Pd", "Te", "Te", "Te", "Te", "Te", "Te", "Te", "Te", "Pd", "Pd", "Pd", "Pd", "Pd", "Pd", "Pd", "Pd", "Te", "Te", "Te", "Te", "Te", "Te", "Te", "Te", "Pd", "Pd", "Pd", "Pd", "Pd", "Pd", "Pd", "Pd"], "cartesian_positions_angstrom": [[-4.947, 9.874, -16.836], [-7.801, 12.717, -16.678], [-2.03, 6.836, -16.744], [0.94, 3.827, -16.458], [-5.555, 6.646, -15.675], [-2.653, 3.183, -15.328], [0.467, 0.543, -15.197], [-8.658, 9.135, -14.906], [-3.349, 5.775, -14.592], [-3.987, 10.394, -14.318], [-0.298, 2.937, -14.098], [-7.288, 12.429, -14.038], [-0.998, 7.161, -13.867], [-3.263, 8.118, -13.62], [2.271, 4.12, -13.515], [-9.822, 11.096, -13.322], [-6.105, 8.521, -13.242], [-1.594, 4.815, -13.026], [-5.887, 10.944, -12.743], [-5.473, 5.766, -12.608], [-11.663, 11.751, -11.97], [0.51, 3.915, -11.969], [-3.74, 4.081, -11.981], [-8.127, 11.731, -11.844], [-3.805, 11.658, -11.734], [-4.426, 7.917, -11.585], [0.142, 5.946, -10.592], [0.099, 1.971, -10.547], [-7.882, 13.73, -10.489], [-7.908, 9.78, -10.396], [-3.987, 5.891, -10.349], [-3.931, 9.812, -10.208], [-1.867, 5.908, -9.153], [-1.868, 1.99, -9.124], [1.965, 1.972, -9.048], [-5.955, 13.705, -9.041], [-5.961, 9.83, -8.951], [-1.952, 9.746, -8.895], [-1.912, 3.944, -7.714], [1.978, 3.953, -7.682], [-9.824, 11.765, -7.657], [-5.931, 11.79, -7.59], [-5.898, 7.844, -7.587], [-1.93, 7.766, -7.598], [-7.868, 7.843, -6.227], [-7.887, 11.763, -6.229], [0.055, 7.836, -6.259], [-3.913, 7.831, -6.233], [-0.009, 0.006, -6.252], [0.018, 3.934, -6.27], [-7.841, 9.802, -4.852], [-7.841, 13.722, -4.852], [-3.921, 5.881, -4.852], [-3.921, 9.802, -4.852], [0.0, 1.96, -4.852], [0.0, 5.881, -4.852], [-5.881, 5.881, -3.465], [-5.881, 9.802, -3.465], [1.96, 5.881, -3.465], [-1.96, 5.881, -3.465], [-9.802, 9.802, -3.465], [1.96, 1.96, -3.465], [-5.881, 7.841, -2.079], [-5.881, 11.762, -2.079], [-1.96, 3.921, -2.079], [-1.96, 7.841, -2.079], [-9.802, 11.762, -2.079], [1.96, 3.921, -2.079], [0.0, 7.841, -0.693], [-3.921, 7.841, -0.693], [0.0, 0.0, -0.693], [0.0, 3.921, -0.693], [-3.921, 11.762, -0.693], [-7.841, 11.762, -0.693], [-3.921, 5.881, 0.693], [-3.921, 9.802, 0.693], [0.0, 1.96, 0.693], [0.0, 5.881, 0.693], [-7.841, 9.802, 0.693], [-7.841, 13.722, 0.693], [1.96, 5.881, 2.079], [-1.96, 5.881, 2.079], [-9.802, 9.802, 2.079], [1.96, 1.96, 2.079], [-5.881, 5.881, 2.079], [-5.881, 9.802, 2.079], [-1.96, 3.921, 3.465], [-1.96, 7.841, 3.465], [-9.802, 11.762, 3.465], [1.96, 3.921, 3.465], [-5.881, 7.841, 3.465], [-5.881, 11.762, 3.465], [0.0, 0.0, 4.852], [0.0, 3.921, 4.852], [-3.921, 11.762, 4.852], [-7.841, 11.762, 4.852], [0.0, 7.841, 4.852], [-3.921, 7.841, 4.852], [-0.011, 1.951, 6.249], [-0.013, 5.881, 6.259], [-7.833, 9.795, 6.207], [-7.845, 13.726, 6.238], [-3.949, 5.884, 6.253], [-3.872, 9.804, 6.257], [-5.871, 9.79, 7.572], [-9.782, 9.802, 7.6], [-2.001, 5.891, 7.646], [-9.807, 13.714, 7.634], [1.951, 5.809, 7.669], [-5.857, 5.929, 7.74], [-5.893, 11.737, 8.914], [-1.935, 3.887, 8.953], [-9.732, 11.737, 8.981], [-2.054, 7.841, 9.087], [1.967, 3.857, 9.078], [-5.898, 7.95, 9.098], [-0.039, 7.494, 10.395], [-7.714, 15.529, 10.4], [-7.81, 11.869, 10.415], [-7.921, 7.969, 10.444], [-0.073, 3.814, 10.524], [-3.998, 8.289, 10.615], [-2.295, 4.989, 11.235], [-5.972, 10.618, 11.327], [-8.658, 9.918, 11.606], [2.057, 3.711, 11.727], [0.106, 1.774, 11.808], [-1.892, 7.7, 11.888], [-7.488, 13.654, 11.863], [-3.367, 10.149, 11.962], [0.253, 5.779, 11.93], [-4.445, 6.234, 12.245], [-9.946, 11.916, 13.1], [-6.878, 8.821, 13.229], [-1.613, 3.213, 13.243], [-1.08, 6.76, 14.484], [2.011, 3.697, 14.423], [-6.688, 12.496, 14.451], [-3.724, 9.437, 14.631], [-9.147, 12.999, 15.636], [-0.49, 4.213, 15.61], [-3.418, 7.036, 15.843], [-6.218, 9.992, 15.685], [-7.239, 15.006, 15.488], [1.507, 6.105, 15.691], [-1.413, 8.968, 16.007], [-4.302, 11.989, 15.722], [-8.685, 10.552, 16.832], [0.121, 1.763, 16.747], [-2.861, 4.627, 17.032], [-5.831, 7.495, 17.024], [-8.29, 14.047, 18.072], [0.553, 5.14, 18.192], [-2.426, 7.945, 18.406], [-5.355, 10.919, 18.184], [1.167, 2.798, 19.585], [-1.912, 5.559, 19.65], [-4.914, 8.354, 19.454], [-7.81, 11.467, 19.348], [3.086, 4.78, 19.13], [0.048, 7.516, 19.514], [-2.971, 10.345, 19.623], [-5.849, 13.456, 19.187]]}, "structure_relaxed_in_r2scan": {"lattice_angstrom": [[3.921, 3.921, 0.0], [-11.762, 11.762, 0.0], [-5.386, 2.07, 37.248]], "species": ["Te", "Te", "Te", "Te", "Te", "Te", "Te", "Te", "Pd", "Pd", "Pd", "Pd", "Pd", "Ge", "Pd", "Pd", "Pd", "Ge", "Ge", "Pd", "Si", "Si", "Si", "Si", "Si", "Si", "Ge", "Ge", "Ge", "Ge", "Ge", "Ge", "Si", "Si", "Si", "Si", "Si", "Si", "Ge", "Ge", "Ge", "Ge", "Ge", "Ge", "Si", "Si", "Si", "Si", "Si", "Si", "Ge", "Ge", "Ge", "Ge", "Ge", "Ge", "Si", "Si", "Si", "Si", "Si", "Si", "Ge", "Ge", "Ge", "Ge", "Ge", "Ge", "Si", "Si", "Si", "Si", "Si", "Si", "Ge", "Ge", "Ge", "Ge", "Ge", "Ge", "Si", "Si", "Si", "Si", "Si", "Si", "Ge", "Ge", "Ge", "Ge", "Ge", "Ge", "Si", "Si", "Si", "Si", "Si", "Si", "Ge", "Ge", "Ge", "Ge", "Ge", "Ge", "Si", "Si", "Si", "Si", "Si", "Si", "Ge", "Ge", "Ge", "Ge", "Ge", "Ge", "Si", "Si", "Si", "Si", "Si", "Si", "Pd", "Pd", "Pd", "Pd", "Pd", "Pd", "Pd", "Pd", "Pd", "Te", "Te", "Te", "Te", "Te", "Te", "Te", "Te", "Pd", "Pd", "Pd", "Pd", "Pd", "Pd", "Pd", "Pd", "Te", "Te", "Te", "Te", "Te", "Te", "Te", "Te", "Pd", "Pd", "Pd", "Pd", "Pd", "Pd", "Pd", "Pd"], "cartesian_positions_angstrom": [[-4.916, 9.903, -16.811], [-7.76, 12.77, -16.655], [-2.0, 6.86, -16.718], [0.978, 3.882, -16.447], [-5.531, 6.658, -15.726], [-2.623, 3.22, -15.33], [0.548, 0.657, -15.198], [-8.657, 9.201, -14.953], [-3.356, 5.766, -14.601], [-3.957, 10.406, -14.335], [-0.27, 2.984, -14.076], [-7.276, 12.444, -14.003], [-0.979, 7.171, -13.861], [-3.222, 8.144, -13.593], [2.339, 4.023, -13.54], [-9.904, 11.077, -13.304], [-6.166, 8.462, -13.238], [-1.596, 4.848, -12.999], [-5.891, 10.905, -12.761], [-5.418, 5.753, -12.577], [-11.692, 11.722, -11.888], [0.568, 3.875, -11.975], [-3.717, 4.057, -11.94], [-8.162, 11.733, -11.849], [-3.844, 11.677, -11.684], [-4.468, 7.904, -11.595], [0.129, 5.915, -10.597], [0.092, 1.964, -10.519], [-7.884, 13.7, -10.45], [-7.912, 9.793, -10.39], [-3.999, 5.89, -10.327], [-3.938, 9.789, -10.228], [-1.877, 5.912, -9.135], [-1.879, 1.976, -9.1], [1.96, 1.962, -9.01], [-5.949, 13.701, -9.012], [-5.958, 9.824, -8.948], [-1.969, 9.737, -8.881], [-1.927, 3.94, -7.709], [1.975, 3.945, -7.663], [-9.829, 11.758, -7.635], [-5.928, 11.777, -7.584], [-5.907, 7.84, -7.591], [-1.939, 7.769, -7.585], [-7.868, 7.84, -6.223], [-7.881, 11.763, -6.225], [0.046, 7.835, -6.251], [-3.924, 7.828, -6.23], [-0.01, 0.004, -6.241], [0.011, 3.932, -6.266], [-7.841, 9.802, -4.852], [-7.841, 13.722, -4.852], [-3.921, 5.881, -4.852], [-3.921, 9.802, -4.852], [0.0, 1.96, -4.852], [0.0, 5.881, -4.852], [-5.881, 5.881, -3.465], [-5.881, 9.802, -3.465], [1.96, 5.881, -3.465], [-1.96, 5.881, -3.465], [-9.802, 9.802, -3.465], [1.96, 1.96, -3.465], [-5.881, 7.841, -2.079], [-5.881, 11.762, -2.079], [-1.96, 3.921, -2.079], [-1.96, 7.841, -2.079], [-9.802, 11.762, -2.079], [1.96, 3.921, -2.079], [0.0, 7.841, -0.693], [-3.921, 7.841, -0.693], [0.0, 0.0, -0.693], [0.0, 3.921, -0.693], [-3.921, 11.762, -0.693], [-7.841, 11.762, -0.693], [-3.921, 5.881, 0.693], [-3.921, 9.802, 0.693], [0.0, 1.96, 0.693], [0.0, 5.881, 0.693], [-7.841, 9.802, 0.693], [-7.841, 13.722, 0.693], [1.96, 5.881, 2.079], [-1.96, 5.881, 2.079], [-9.802, 9.802, 2.079], [1.96, 1.96, 2.079], [-5.881, 5.881, 2.079], [-5.881, 9.802, 2.079], [-1.96, 3.921, 3.465], [-1.96, 7.841, 3.465], [-9.802, 11.762, 3.465], [1.96, 3.921, 3.465], [-5.881, 7.841, 3.465], [-5.881, 11.762, 3.465], [0.0, 0.0, 4.852], [0.0, 3.921, 4.852], [-3.921, 11.762, 4.852], [-7.841, 11.762, 4.852], [0.0, 7.841, 4.852], [-3.921, 7.841, 4.852], [-0.012, 1.956, 6.246], [-0.006, 5.885, 6.264], [-7.834, 9.792, 6.205], [-7.847, 13.724, 6.24], [-3.95, 5.882, 6.247], [-3.882, 9.804, 6.25], [-5.878, 9.777, 7.564], [-9.782, 9.801, 7.588], [-2.001, 5.897, 7.627], [-9.81, 13.708, 7.625], [1.962, 5.831, 7.673], [-5.865, 5.925, 7.717], [-5.9, 11.733, 8.91], [-1.918, 3.921, 8.976], [-9.765, 11.728, 8.974], [-2.054, 7.839, 9.073], [1.955, 3.866, 9.072], [-5.892, 7.934, 9.092], [-0.025, 7.479, 10.334], [-7.718, 15.481, 10.4], [-7.833, 11.853, 10.397], [-7.917, 7.961, 10.415], [-0.053, 3.842, 10.523], [-4.003, 8.285, 10.583], [-2.321, 4.922, 11.362], [-5.979, 10.697, 11.357], [-8.682, 9.884, 11.614], [2.064, 3.704, 11.707], [0.136, 1.759, 11.732], [-1.874, 7.687, 11.838], [-7.535, 13.616, 11.867], [-3.385, 10.136, 11.93], [0.285, 5.803, 11.899], [-4.432, 6.264, 12.291], [-9.96, 11.92, 13.117], [-6.851, 8.844, 13.203], [-1.528, 3.131, 13.301], [-1.066, 6.744, 14.43], [2.054, 3.712, 14.408], [-6.7, 12.527, 14.418], [-3.707, 9.484, 14.643], [-9.132, 12.992, 15.603], [-0.474, 4.254, 15.56], [-3.41, 7.083, 15.845], [-6.226, 9.983, 15.624], [-7.239, 15.039, 15.509], [1.546, 6.128, 15.707], [-1.359, 8.963, 15.952], [-4.305, 11.99, 15.725], [-8.708, 10.528, 16.804], [0.168, 1.799, 16.795], [-2.842, 4.642, 17.001], [-5.84, 7.476, 17.013], [-8.292, 14.059, 18.025], [0.56, 5.182, 18.122], [-2.43, 7.936, 18.367], [-5.371, 10.904, 18.145], [1.129, 2.807, 19.577], [-1.895, 5.588, 19.701], [-4.901, 8.355, 19.417], [-7.817, 11.477, 19.246], [3.056, 4.752, 19.112], [0.06, 7.548, 19.412], [-2.967, 10.335, 19.608], [-5.851, 13.462, 19.177]]}}, {"contact_face": "(10-11)", "contact_strains_percent": [0.1, -5.3], "area_angstrom2": 107.6, "formula": "Ge63Pd38Si62Te40", "electron_barrier_eV": 0.79, "hole_barrier_eV": 0.25, "interface_energy_J_per_m2": 0.63, "rough_electron_barriers_at_the_semiconductors_upper_and_lower_faces_from_the_field_in_its_middle_eV": [0.93, 0.65], "depth_of_the_deepest_atom_whose_bonding_differs_from_the_bulks_angstrom": 4.1, "k_mesh": [4, 2, 1], "largest_force_eV_per_angstrom": 0.064, "relaxation_settled": true, "thickest_mixed_layer_angstrom": 0.3, "contact_atoms": 78, "contact_atoms_over_3.6_angstrom_from_the_semiconductors": 52, "structure_from_the_learned_potential": {"lattice_angstrom": [[3.921, 7.841, 0.0], [-11.762, 3.921, 0.0], [-4.931, -0.246, 41.148]], "species": ["Te", "Te", "Te", "Te", "Pd", "Pd", "Pd", "Pd", "Te", "Te", "Te", "Te", "Pd", "Pd", "Pd", "Te", "Te", "Te", "Te", "Pd", "Ge", "Ge", "Ge", "Ge", "Ge", "Ge", "Pd", "Ge", "Si", "Si", "Si", "Si", "Si", "Si", "Si", "Ge", "Ge", "Ge", "Ge", "Ge", "Ge", "Ge", "Si", "Si", "Si", "Si", "Si", "Si", "Si", "Ge", "Ge", "Ge", "Ge", "Ge", "Ge", "Ge", "Si", "Si", "Si", "Si", "Si", "Si", "Si", "Ge", "Ge", "Ge", "Ge", "Ge", "Ge", "Ge", "Si", "Si", "Si", "Si", "Si", "Si", "Si", "Ge", "Ge", "Ge", "Ge", "Ge", "Ge", "Ge", "Si", "Si", "Si", "Si", "Si", "Si", "Si", "Ge", "Ge", "Ge", "Ge", "Ge", "Ge", "Ge", "Si", "Si", "Si", "Si", "Si", "Si", "Si", "Ge", "Ge", "Ge", "Ge", "Ge", "Ge", "Ge", "Si", "Si", "Si", "Si", "Si", "Si", "Si", "Ge", "Ge", "Ge", "Ge", "Ge", "Ge", "Ge", "Si", "Si", "Si", "Si", "Si", "Si", "Si", "Ge", "Ge", "Ge", "Ge", "Ge", "Ge", "Ge", "Pd", "Si", "Si", "Si", "Si", "Si", "Si", "Pd", "Pd", "Pd", "Te", "Te", "Pd", "Te", "Te", "Pd", "Te", "Te", "Te", "Te", "Pd", "Pd", "Pd", "Pd", "Pd", "Pd", "Pd", "Te", "Te", "Te", "Te", "Te", "Te", "Te", "Te", "Pd", "Pd", "Pd", "Pd", "Te", "Te", "Te", "Te", "Pd", "Pd", "Pd", "Pd", "Te", "Te", "Te", "Te", "Pd", "Pd", "Pd", "Pd", "Te", "Te", "Te", "Te", "Pd", "Pd", "Pd", "Pd"], "cartesian_positions_angstrom": [[-5.345, 5.019, -18.78], [2.47, 7.072, -18.571], [-1.442, 6.098, -18.647], [-9.33, 4.093, -18.629], [-4.774, 9.71, -17.157], [-4.669, 2.908, -17.195], [-0.757, 3.974, -17.033], [-8.62, 8.83, -16.988], [-3.932, 7.355, -16.29], [0.061, 1.517, -16.042], [-7.84, 6.371, -16.205], [0.093, 8.441, -16.076], [-9.327, 4.219, -15.588], [-1.495, 6.456, -15.401], [2.456, 7.309, -15.326], [-6.785, 3.058, -15.461], [-2.873, 4.196, -15.287], [-6.794, 9.809, -15.132], [1.058, 5.047, -15.129], [-5.561, 5.742, -14.869], [-1.885, 7.668, -13.322], [-9.762, 4.739, -13.225], [1.995, 8.393, -13.165], [-9.888, 7.304, -13.078], [-5.943, 7.623, -13.37], [-2.014, 3.112, -13.021], [-3.038, 9.842, -13.048], [-5.845, 4.33, -12.955], [-3.952, 7.794, -11.967], [-7.859, 7.823, -11.891], [0.066, 0.159, -11.884], [0.013, 7.863, -11.868], [-0.059, 3.827, -11.77], [-7.914, 4.083, -11.791], [-3.895, 3.804, -11.698], [-7.824, 9.857, -10.58], [0.02, 5.879, -10.495], [-3.918, 9.814, -10.494], [-3.854, 5.878, -10.444], [-3.992, 1.873, -10.32], [-0.016, 1.951, -10.297], [-7.833, 5.974, -10.324], [1.995, 5.886, -9.106], [-5.897, 9.808, -9.117], [-5.827, 5.899, -9.025], [-2.031, 9.791, -8.999], [-1.914, 5.903, -9.041], [-2.001, 1.933, -8.97], [-9.802, 5.906, -8.957], [-5.87, 7.87, -7.66], [-9.794, 3.899, -7.648], [1.957, 7.804, -7.629], [-5.882, 3.929, -7.633], [1.972, 3.964, -7.631], [-1.964, 3.933, -7.639], [-1.975, 7.836, -7.615], [0.004, -0.011, -6.248], [0.0, 3.932, -6.248], [-7.844, 3.919, -6.243], [-7.828, 7.851, -6.25], [-0.003, 7.836, -6.24], [-3.921, 3.924, -6.243], [-3.932, 7.843, -6.237], [0.0, 1.96, -4.852], [0.0, 5.881, -4.852], [-7.841, 5.881, -4.852], [-7.841, 9.802, -4.852], [-3.921, 1.96, -4.852], [-3.921, 5.881, -4.852], [-3.921, 9.802, -4.852], [-5.881, 9.802, -3.465], [-9.802, 5.881, -3.465], [-5.881, 1.96, -3.465], [-5.881, 5.881, -3.465], [1.96, 5.881, -3.465], [-1.96, 1.96, -3.465], [-1.96, 5.881, -3.465], [-9.802, 3.921, -2.079], [1.96, 3.921, -2.079], [-5.881, 3.921, -2.079], [-5.881, 7.841, -2.079], [1.96, 7.841, -2.079], [-1.96, 3.921, -2.079], [-1.96, 7.841, -2.079], [-3.921, 7.841, -0.693], [-7.841, 3.921, -0.693], [0.0, 7.841, -0.693], [-3.921, 3.921, -0.693], [-7.841, 7.841, -0.693], [0.0, 0.0, -0.693], [0.0, 3.921, -0.693], [-3.921, 9.802, 0.693], [-7.841, 5.881, 0.693], [-3.921, 1.96, 0.693], [-3.921, 5.881, 0.693], [-7.841, 9.802, 0.693], [0.0, 1.96, 0.693], [0.0, 5.881, 0.693], [-1.96, 5.881, 2.079], [-5.881, 1.96, 2.079], [1.96, 5.881, 2.079], [-1.96, 1.96, 2.079], [-5.881, 5.881, 2.079], [-5.881, 9.802, 2.079], [-9.802, 5.881, 2.079], [-1.96, 7.841, 3.465], [-5.881, 3.921, 3.465], [1.96, 7.841, 3.465], [-1.96, 3.921, 3.465], [-5.881, 7.841, 3.465], [-9.802, 3.921, 3.465], [1.96, 3.921, 3.465], [0.0, 3.921, 4.852], [0.0, 7.841, 4.852], [-7.841, 7.841, 4.852], [0.0, 0.0, 4.852], [-3.921, 3.921, 4.852], [-3.921, 7.841, 4.852], [-7.841, 3.921, 4.852], [0.041, 5.871, 6.181], [-3.923, 1.967, 6.287], [-7.763, 9.821, 6.207], [-0.018, 1.949, 6.303], [-4.018, 5.865, 6.219], [-3.864, 9.806, 6.248], [-7.881, 5.876, 6.258], [-1.981, 5.858, 7.451], [2.023, 5.898, 7.538], [-5.814, 9.92, 7.618], [-5.96, 5.815, 7.702], [-9.808, 5.827, 7.721], [-5.864, 1.98, 7.725], [-1.984, 1.942, 7.762], [-5.905, 7.92, 8.888], [-1.927, 7.707, 8.902], [1.946, 3.976, 8.946], [-2.166, 4.076, 9.005], [1.865, 7.715, 9.095], [-9.625, 3.913, 9.218], [-6.128, 3.879, 9.236], [-1.043, 2.128, 10.181], [-3.924, 7.561, 10.174], [-0.022, 4.55, 10.214], [-7.837, 8.308, 10.247], [-0.104, 7.004, 10.335], [-7.833, 11.652, 10.368], [-4.083, 4.278, 10.475], [-7.87, 3.714, 10.989], [-4.453, 6.103, 11.88], [-7.819, 9.933, 11.925], [-3.231, 2.32, 12.122], [-3.32, 8.975, 12.218], [-0.674, 7.885, 12.42], [-7.131, 7.343, 12.464], [0.666, 3.36, 12.441], [-0.252, 0.89, 12.566], [-9.707, 3.504, 12.963], [-6.155, 4.404, 13.067], [-2.164, 5.818, 13.243], [1.746, 6.809, 13.235], [-1.427, 3.371, 14.111], [-9.1, 8.295, 14.191], [-5.192, 2.213, 14.158], [-2.118, 5.725, 15.969], [-5.932, 4.708, 15.864], [1.862, 6.728, 15.97], [-9.786, 3.704, 15.713], [-0.539, 1.081, 15.511], [-4.571, 7.016, 15.669], [-8.464, 6.058, 15.703], [-0.651, 7.995, 15.78], [0.394, 4.439, 16.14], [-3.462, 3.394, 16.036], [-7.439, 9.394, 16.197], [-7.376, 2.452, 16.122], [-2.868, 1.225, 17.571], [-2.828, 8.025, 17.573], [-10.626, 6.07, 17.426], [-6.649, 7.082, 17.492], [-2.074, 5.668, 18.789], [-5.938, 4.727, 18.763], [1.795, 6.736, 18.813], [-9.885, 3.744, 18.678], [-3.521, 3.471, 19.182], [-7.453, 2.532, 18.984], [0.405, 4.463, 19.055], [-7.46, 9.38, 19.024], [-1.059, 2.23, 19.392], [-1.112, 9.149, 19.546], [-8.902, 7.132, 19.375], [-4.956, 8.116, 19.414], [-0.379, 6.741, 20.693], [-4.227, 5.776, 20.717], [3.612, 7.709, 20.625], [-8.107, 4.758, 20.619], [-3.547, 3.591, 22.225], [-3.524, 10.428, 22.14], [0.32, 4.483, 22.079], [-7.447, 9.349, 21.948], [-1.055, 9.117, 22.394], [-4.943, 8.13, 22.327], [-1.056, 2.171, 22.248], [-8.939, 7.091, 22.174]]}, "structure_relaxed_in_r2scan": {"lattice_angstrom": [[3.921, 7.841, 0.0], [-11.762, 3.921, 0.0], [-4.892, -0.279, 41.119]], "species": ["Te", "Te", "Te", "Te", "Pd", "Pd", "Pd", "Pd", "Te", "Te", "Te", "Te", "Pd", "Pd", "Pd", "Te", "Te", "Te", "Te", "Pd", "Ge", "Ge", "Ge", "Ge", "Ge", "Ge", "Pd", "Ge", "Si", "Si", "Si", "Si", "Si", "Si", "Si", "Ge", "Ge", "Ge", "Ge", "Ge", "Ge", "Ge", "Si", "Si", "Si", "Si", "Si", "Si", "Si", "Ge", "Ge", "Ge", "Ge", "Ge", "Ge", "Ge", "Si", "Si", "Si", "Si", "Si", "Si", "Si", "Ge", "Ge", "Ge", "Ge", "Ge", "Ge", "Ge", "Si", "Si", "Si", "Si", "Si", "Si", "Si", "Ge", "Ge", "Ge", "Ge", "Ge", "Ge", "Ge", "Si", "Si", "Si", "Si", "Si", "Si", "Si", "Ge", "Ge", "Ge", "Ge", "Ge", "Ge", "Ge", "Si", "Si", "Si", "Si", "Si", "Si", "Si", "Ge", "Ge", "Ge", "Ge", "Ge", "Ge", "Ge", "Si", "Si", "Si", "Si", "Si", "Si", "Si", "Ge", "Ge", "Ge", "Ge", "Ge", "Ge", "Ge", "Si", "Si", "Si", "Si", "Si", "Si", "Si", "Ge", "Ge", "Ge", "Ge", "Ge", "Ge", "Ge", "Pd", "Si", "Si", "Si", "Si", "Si", "Si", "Pd", "Pd", "Pd", "Te", "Te", "Pd", "Te", "Te", "Pd", "Te", "Te", "Te", "Te", "Pd", "Pd", "Pd", "Pd", "Pd", "Pd", "Pd", "Te", "Te", "Te", "Te", "Te", "Te", "Te", "Te", "Pd", "Pd", "Pd", "Pd", "Te", "Te", "Te", "Te", "Pd", "Pd", "Pd", "Pd", "Te", "Te", "Te", "Te", "Pd", "Pd", "Pd", "Pd", "Te", "Te", "Te", "Te", "Pd", "Pd", "Pd", "Pd"], "cartesian_positions_angstrom": [[-5.352, 5.022, -18.74], [2.488, 7.057, -18.55], [-1.421, 6.108, -18.587], [-9.306, 4.101, -18.587], [-4.778, 9.696, -17.159], [-4.638, 2.904, -17.154], [-0.733, 3.931, -17.017], [-8.606, 8.789, -16.99], [-3.92, 7.368, -16.259], [0.027, 1.509, -16.015], [-7.852, 6.367, -16.108], [0.087, 8.438, -16.046], [-9.341, 4.199, -15.613], [-1.474, 6.417, -15.463], [2.443, 7.301, -15.319], [-6.77, 3.066, -15.418], [-2.893, 4.206, -15.266], [-6.809, 9.787, -15.102], [1.093, 5.02, -15.109], [-5.507, 5.73, -14.862], [-1.869, 7.578, -13.329], [-9.76, 4.707, -13.207], [2.005, 8.393, -13.124], [-9.888, 7.277, -13.054], [-5.952, 7.589, -13.326], [-2.033, 3.109, -13.001], [-3.0, 9.79, -13.029], [-5.873, 4.329, -12.944], [-3.96, 7.813, -11.967], [-7.865, 7.823, -11.866], [0.073, 0.148, -11.85], [0.019, 7.863, -11.855], [-0.068, 3.82, -11.761], [-7.922, 4.077, -11.765], [-3.911, 3.812, -11.69], [-7.837, 9.85, -10.561], [0.002, 5.872, -10.492], [-3.934, 9.818, -10.468], [-3.863, 5.887, -10.44], [-3.998, 1.881, -10.314], [-0.019, 1.952, -10.281], [-7.839, 5.974, -10.312], [1.977, 5.885, -9.098], [-5.919, 9.805, -9.094], [-5.835, 5.907, -9.018], [-2.028, 9.792, -8.984], [-1.924, 5.905, -9.036], [-2.004, 1.935, -8.964], [-9.804, 5.913, -8.944], [-5.875, 7.869, -7.646], [-9.797, 3.904, -7.642], [1.951, 7.804, -7.628], [-5.881, 3.934, -7.631], [1.967, 3.968, -7.621], [-1.97, 3.933, -7.635], [-1.981, 7.834, -7.609], [-0.001, -0.011, -6.247], [-0.004, 3.934, -6.244], [-7.843, 3.92, -6.242], [-7.834, 7.85, -6.243], [-0.006, 7.835, -6.239], [-3.923, 3.925, -6.241], [-3.933, 7.842, -6.232], [0.0, 1.96, -4.852], [0.0, 5.881, -4.852], [-7.841, 5.881, -4.852], [-7.841, 9.802, -4.852], [-3.921, 1.96, -4.852], [-3.921, 5.881, -4.852], [-3.921, 9.802, -4.852], [-5.881, 9.802, -3.465], [-9.802, 5.881, -3.465], [-5.881, 1.96, -3.465], [-5.881, 5.881, -3.465], [1.96, 5.881, -3.465], [-1.96, 1.96, -3.465], [-1.96, 5.881, -3.465], [-9.802, 3.921, -2.079], [1.96, 3.921, -2.079], [-5.881, 3.921, -2.079], [-5.881, 7.841, -2.079], [1.96, 7.841, -2.079], [-1.96, 3.921, -2.079], [-1.96, 7.841, -2.079], [-3.921, 7.841, -0.693], [-7.841, 3.921, -0.693], [0.0, 7.841, -0.693], [-3.921, 3.921, -0.693], [-7.841, 7.841, -0.693], [0.0, 0.0, -0.693], [0.0, 3.921, -0.693], [-3.921, 9.802, 0.693], [-7.841, 5.881, 0.693], [-3.921, 1.96, 0.693], [-3.921, 5.881, 0.693], [-7.841, 9.802, 0.693], [0.0, 1.96, 0.693], [0.0, 5.881, 0.693], [-1.96, 5.881, 2.079], [-5.881, 1.96, 2.079], [1.96, 5.881, 2.079], [-1.96, 1.96, 2.079], [-5.881, 5.881, 2.079], [-5.881, 9.802, 2.079], [-9.802, 5.881, 2.079], [-1.96, 7.841, 3.465], [-5.881, 3.921, 3.465], [1.96, 7.841, 3.465], [-1.96, 3.921, 3.465], [-5.881, 7.841, 3.465], [-9.802, 3.921, 3.465], [1.96, 3.921, 3.465], [0.0, 3.921, 4.852], [0.0, 7.841, 4.852], [-7.841, 7.841, 4.852], [0.0, 0.0, 4.852], [-3.921, 3.921, 4.852], [-3.921, 7.841, 4.852], [-7.841, 3.921, 4.852], [0.04, 5.872, 6.182], [-3.938, 1.97, 6.28], [-7.77, 9.822, 6.212], [-0.017, 1.95, 6.299], [-4.011, 5.863, 6.221], [-3.874, 9.806, 6.241], [-7.874, 5.88, 6.256], [-1.971, 5.87, 7.445], [2.021, 5.88, 7.538], [-5.82, 9.915, 7.615], [-5.954, 5.814, 7.696], [-9.804, 5.833, 7.708], [-5.876, 1.979, 7.71], [-1.996, 1.946, 7.725], [-5.899, 7.913, 8.897], [-1.933, 7.721, 8.902], [1.935, 3.966, 8.969], [-2.166, 4.069, 8.98], [1.821, 7.72, 9.069], [-9.621, 3.924, 9.208], [-6.137, 3.874, 9.222], [-1.05, 2.098, 10.112], [-3.919, 7.55, 10.174], [-0.042, 4.567, 10.222], [-7.834, 8.312, 10.226], [-0.13, 7.021, 10.348], [-7.851, 11.613, 10.342], [-4.08, 4.294, 10.434], [-7.889, 3.712, 10.977], [-4.494, 6.073, 11.867], [-7.882, 9.922, 11.954], [-3.227, 2.325, 12.1], [-3.292, 9.046, 12.178], [-0.695, 7.904, 12.456], [-7.093, 7.38, 12.473], [0.624, 3.374, 12.425], [-0.318, 0.898, 12.556], [-9.753, 3.487, 12.993], [-6.205, 4.446, 13.098], [-2.199, 5.839, 13.232], [1.735, 6.841, 13.292], [-1.449, 3.416, 14.124], [-9.11, 8.331, 14.174], [-5.183, 2.286, 14.197], [-2.08, 5.73, 15.956], [-5.925, 4.714, 15.879], [1.865, 6.723, 16.009], [-9.774, 3.724, 15.734], [-0.589, 1.121, 15.546], [-4.537, 7.005, 15.6], [-8.482, 6.08, 15.682], [-0.651, 8.022, 15.769], [0.406, 4.449, 16.143], [-3.455, 3.426, 16.127], [-7.409, 9.379, 16.174], [-7.365, 2.452, 16.109], [-2.844, 1.201, 17.574], [-2.841, 8.02, 17.542], [-10.599, 6.072, 17.425], [-6.589, 7.085, 17.418], [-2.077, 5.686, 18.8], [-5.967, 4.79, 18.819], [1.816, 6.714, 18.839], [-9.88, 3.72, 18.645], [-3.527, 3.482, 19.168], [-7.43, 2.532, 19.004], [0.4, 4.438, 19.077], [-7.439, 9.347, 19.003], [-1.044, 2.196, 19.392], [-1.084, 9.121, 19.499], [-8.915, 7.125, 19.382], [-4.944, 8.111, 19.39], [-0.359, 6.738, 20.698], [-4.213, 5.77, 20.736], [3.643, 7.69, 20.63], [-8.12, 4.776, 20.622], [-3.5, 3.53, 22.158], [-3.473, 10.404, 22.074], [0.368, 4.452, 22.032], [-7.417, 9.325, 21.949], [-1.029, 9.086, 22.379], [-4.905, 8.13, 22.296], [-1.013, 2.166, 22.304], [-8.917, 7.074, 22.18]]}}], "notes_on_the_results": {"notes": ["at hole barriers under 0.13 eV the Fermi level is inside r²SCAN's own valence band, whose holes may hold the barrier up", "the search could add or remove atoms at the chemical potentials given, as if from a reservoir, and the interface energy includes what that gained; had the two crystals been their only source, with pure elements left over, the same cells would give 0.74 J/m², or less if those elements reacted in turn"]}, "run_times": ["structure search with the learned potential PET-MAD, 3 runs (163 to 203 atoms): 720 to 1,068 s each on 16 vCPUs (AMD EPYC).", "r²SCAN relaxation in our DFT code, 2 runs (163 to 166 atoms): 186 to 202 s each on 16 vCPUs (AMD EPYC).", "r²SCAN single point in our DFT code (166 atoms): 550 s on 16 vCPUs (AMD EPYC).", "r²SCAN single point in our DFT code (163 atoms): 616 s on 16 vCPUs (Intel Xeon).", "r²SCAN relaxation in our DFT code (203 atoms): 221 s on 60 vCPUs (AMD EPYC).", "r²SCAN single point in our DFT code (203 atoms): 513 s on 60 vCPUs (AMD EPYC)."]}